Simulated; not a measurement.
{"formula": "ZnBeSe2", "space_group": "Cm", "property": "refractive index and optical absorption", "method": {"name": "r²SCAN by independent particles, moved to HSE06's gap, without excitons, local fields, phonons or spin–orbit coupling", "program": "dft", "known_error": "In our tests on 54 crystals with direct gaps over 1.2 eV, it missed the refractive index measured below the gap by 3% on average, while Abbe numbers were about a quarter too high, and absorption near the edge was often only half the measured."}, "notes": ["The onsets share the error of HSE06's gap. In our tests on 150 semiconductors to which it gave 1 to 4 eV, HSE06 missed the measured gap by 0.3 eV on average, and was up to about 1 eV too narrow in ionic ones.", "The remaining notes are on the crystal's structure and ground state.", "The gap in r²SCAN is typically 20 to 30% too narrow, by our tests."], "caution": "Some of these results are doubtful; see the notes after them.", "structure": {"cell": {"a": 12.651, "b": 3.815, "c": 6.663, "beta": 99.62}, "sites": [["Zn", "2a", 0, 0, 0], ["Zn", "2a", 0.244, 0, 0.7361], ["Be", "2a", 0.4933, 0, 0.4861], ["Be", "2a", 0.7489, 0, 0.2486], ["Se", "2a", 0.1955, 0, 0.0757], ["Se", "2a", 0.4391, 0, 0.7872], ["Se", "2a", 0.6731, 0, 0.5305], ["Se", "2a", 0.9292, 0, 0.3205]], "relaxed_in": "r²SCAN", "starting_structure": "a calculated one from the Alexandria database"}, "values": {"refractive_index_at_long_wavelengths": 2.41, "electronic_permittivity": 5.81, "refractive_index_at_589_nm": 2.52, "refractive_index_at_589_nm_by_polarisation": {"along b": 2.51, "at 4° from a": 2.51, "nearly perpendicular to the ab plane": 2.54}, "birefringence_at_long_wavelengths": 0.028, "birefringence_at_589_nm": 0.031, "abbe_number": 18, "onset_of_direct_absorption_at_1_per_μm_eV": 3.63, "onset_above_band_gap_eV": 0.14, "onset_of_direct_absorption_at_10_per_μm_eV": 4.32, "direct_absorption_at_589_nm_per_μm": 0, "efficiency_of_an_ideal_solar_cell_0.5_μm_thick_by_direct_absorption_percent": 0.9}, "ground_state": {"method": "r²SCAN", "program": "dft", "energy_above_hull_meV_per_atom": 19, "magnetic_order": "none"}, "notes_on_the_results": {"notes": ["Every transition is moved up by 0.49 eV, which makes the least direct gap 3.50 eV, as in HSE06. That is also its band gap.", "The transition across r²SCAN's least direct gap, at Γ, is allowed: its Kane energy 2|p|²/m is 4.51 eV, as a mean over polarisations.", "Some polarisation reaches 1 per μm at 3.52 eV, and at 3.71 eV all of them do, a spread of 0.18 eV. The first polarisation lies along b and the last at 37° from c, 90° apart.", "Up to 10 eV, the mean ε₂, smoothed, has a peak of 16 at 6.6 eV.", "Spin–orbit coupling, which is left out, narrows the band gap by 0.09 eV, and may move the onsets by as much."]}, "run_times": {"this_property": ["HSE06 single point with band energies (8 atoms, 36 k-points, bands at 2 k-points): 19 s on 16 vCPUs (AMD EPYC).", "r²SCAN single point with independent-particle optics, 2 runs (8 atoms, 120 k-points): 20 s (1 k-point for the optics, 16 empty bands) and 5.7 min (32 empty bands) on 4 vCPUs (AMD EPYC).", "Together these used 29 vCPU-minutes."]}}